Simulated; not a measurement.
{"film": "amorphous In₂O₃", "defect": "one added H", "method": "Plane-wave PAW DFT in VASP 6.6.1, with the potentials In_d, Ga_d_GW, Zn, O and H, at 450 eV, in a periodic amorphous cell of about 72 metal atoms, made self-consistent at the one k-point (¼, ¼, ¼). Each run begins with a rough one in PBEsol, which in a charged cell gives a BRMIX warning, as it starts from neutral atoms. Every run is a single point at a structure that r²SCAN relaxed in our DFT code, in a cell that a learned potential had quenched. A defect's structure is a minimum from a search about one site. It needn't be the lowest there, nor its charge the stable one. The cell has one defect for about 100 O, and a uniform background cancels any charge. Its O are matched to the perfect film's by the least movement, which also names any vacant site, and a distance from the defect is from the nearest of that site and its H. r²SCAN and LAK are meta-GGAs, and HSE06 is a screened hybrid. A shift is a core electron's binding energy, as XPS sees it, less its element's mean in the perfect cell. An initial-state shift has no hole, and is that of the depth of r²SCAN's 1s level, for the metals too. A shift with the hole comes from the cost in total energy of taking an electron from one atom's O 1s, In 3d, Ga 2p or Zn 2p shell and out of the cell, while the valence electrons relax, without spin, and the atoms and the other core electrons are held. That cost less the 1s level's depth is set against its mean over eight O, or two atoms of that metal, drawn at random from the perfect cell, and the difference is added to the initial-state shift. A defect's cell is aligned with the perfect one on the levels of the half of the atoms that lie furthest from the defect. The atoms described are any hydroxyl's O, the nearest metal to any H on metal and, where electrons are trapped, the nearby metal or pair of metals whose spheres gain most s electrons in r²SCAN. Beside an H, those must also match the metals that hold the electrons in our DFT code. If that leaves no O or no metal, the most changed one is added, which is that within 4 Å whose 1s level the defect moves most, up or down. In, Ga and Zn count as bonded to O within 2.65, 2.35 and 2.5 Å, and to H within 2.45, 2.2 and 2.25, and H to O within 1.3.", "film's_making": "The film is modelled by 7 cubic, periodic and stoichiometric cells of 180 atoms, with no surface and no hydrogen of their own. A learned potential cooled each from a melt, at 30 K/ps from 1,900 to 700 K, at no pressure. Most compositions were cooled more slowly, but those like this one then tend to crystallise. 5 more of this film's cells were dropped for beginning to crystallise. r²SCAN relaxed the cells to zero pressure, though a cube keeps a shear stress of about 1 GPa, and aged them: it put a vacancy (neutral, and +2) or a proton at each O, or a hydride beside each metal atom, relaxed, undid that and relaxed again, and kept any form that was over 0.04 eV lower with no O–O or metal–metal bond. A wider search can still find lower ones. A sputtered or ALD film isn't made so, and its structure may differ.", "known_errors": "An initial-state shift can have the wrong sign beside a defect: in our first 450 or so defects, r²SCAN's hole added 0.4 to 1.0 eV at a hydroxyl, and took 0.3 to 1.0 eV from a metal with trapped electrons, 0.2 ± 0.1 from a hydride's metal and 0.1 ± 0.2 from an O beside a vacancy. Beside a charged defect that was alone, with no free carriers, the shifts would be roughly 0.2 eV higher for each positive charge and lower for each negative one, which can be 100% of them, and that isn't added. The few drawn atoms leave the zero of the shifts with a hole unsure by about 0.04 eV, or 8% of a shift of 0.5 eV. In five defects' cells, a cutoff of 600 eV or four k-points moved r²SCAN's shifts by at most 0.01 eV, or 2% of their mean size. Between gases, such shifts were within about 5% of those of PySCF with all electrons, though each metal had only two or three gases. No larger cell was tried, and no second code has repeated a film.", "lab_check": "Against hydroxyls' measured O 1s shifts in eight crystalline hydroxides and oxyhydroxides, r²SCAN's were 14% (0.16 eV) off on average, mostly too small, which passes our bar of 25%. LAK's and HSE06's were 12% off. In amorphous InGaZnO₄, ZnGa₂O₄ and ZnAl₂O₄, seven separations of O 1s from a metal's line, less the same in that metal's own oxide, were 92% (0.23 eV) off in r²SCAN, which misses that bar, though the sources themselves scatter by 0.1 to 0.3 eV. The shifts of metal–metal bonds in GaSe and InSe had the right sign and were 33% too small, but are too few for a test. No shift at a vacancy or a hydride was checked.", "series": "XPS shifts: added H atoms in amorphous In₂O₃", "cell": {"name": "cell 3, site 153", "atoms_with_no_defect": "In72 O108", "side_Å": 13.46, "film's_density_g/cm³": 6.77}, "charge": "+1", "hydrogen_is": "a hydroxyl", "atoms_within_4_Å_of_the_defect_or_described_below,_by_their_numbers_in_this_cell,_xyz_in_Å": "H 180: 0.00 0.00 0.00; O 156: 0.28 -0.18 -0.91; O 153: -1.60 -0.33 1.03; O 157: 0.79 1.97 0.83; O 178: 1.36 -1.33 1.36; In 65: -1.39 1.80 1.07; In 48: 2.26 0.92 -0.64; In 26: -1.83 -1.65 -0.81; In 2: 1.32 -2.29 -0.54; In 35: -0.58 1.25 -2.38; In 52: -0.26 -0.93 2.69; O 90: -2.04 2.15 -1.01; O 113: -0.56 -3.15 -0.13; O 172: -2.21 -0.23 -2.38; O 74: 1.18 2.49 -1.82; O 122: 2.83 -1.02 -1.55; O 105: 0.64 -2.43 -2.54; O 155: -0.81 0.94 3.42; O 121: 3.40 0.84 1.14; O 171: 0.53 0.27 -3.87; In 22: 0.66 3.87 -0.20", "atoms": [{"line": "O 1s of atom 156", "is": "a hydroxyl's O", "neighbours_(and_how_many_O_each_metal_has)": "In at 2.23 Å (6 O), In at 2.28 Å (6 O), In at 2.38 Å (6 O), In at 2.58 Å (6 O); H at 0.970 Å", "from_the_defect_Å": 0.97, "in_the_perfect_film": "In at 2.14 Å (6 O), In at 2.21 Å (6 O), In at 2.31 Å (6 O), In at 2.31 Å (6 O)", "moved_from_there_Å": 0.09, "initial-state_shift_in_r²SCAN_eV": 0.84, "of_which_the_change_from_the_perfect_film_eV": 1.57, "shift_with_the_hole_eV": {"r²SCAN": 1.54, "LAK": 1.68, "HSE06": 1.53}}, {"line": "In 3d of atom 35", "is": "the most changed metal within 4 Å", "neighbours": "O at 2.10, 2.15, 2.20, 2.21, 2.22 and 2.23 Å; nearest metal In at 3.20 Å", "from_the_defect_Å": 2.76, "in_the_perfect_film": "O at 2.11, 2.14, 2.17, 2.19, 2.22 and 2.24 Å; nearest metal In at 3.21 Å", "moved_from_there_Å": 0.06, "initial-state_shift_in_r²SCAN_eV": -0.24, "of_which_the_change_from_the_perfect_film_eV": 0.35, "shift_with_the_hole_eV": {"r²SCAN": -0.13, "LAK": -0.15, "HSE06": -0.14}}], "other_atoms_within_4_Å": {"columns": "the atom (and its neighbours), its distance from the defect in Å, its initial-state shift in r²SCAN, and the change in that from the perfect film, in eV", "rows": ["O 153 (In4) 1.93 0.33 0.14", "O 157 (In4) 2.28 -0.16 0.04", "O 178 (In3) 2.34 -0.23 0.06", "In 65 (6 O) 2.51 0.40 0.08", "In 48 (6 O) 2.52 0.27 0.23", "In 26 (6 O) 2.60 0.22 0.20", "In 2 (6 O) 2.70 -0.16 0.21", "In 52 (5 O) 2.86 0.35 0.07", "O 90 (In4) 3.14 0.01 0.10", "O 113 (In3) 3.20 -0.05 0.17", "O 172 (In4) 3.26 0.27 0.19", "O 74 (In4) 3.31 0.22 0.15", "O 122 (In4) 3.39 0.12 0.11", "O 105 (In3) 3.57 -0.43 0.15", "O 155 (In4) 3.64 0.54 0.06", "O 121 (In4) 3.68 -0.18 0.10", "O 171 (In3) 3.91 -0.59 0.11", "In 22 (6 O) 3.93 0.10 0.04"]}, "initial-state_shifts_in_r²SCAN_of_the_cell's_107_O_other_than_a_hydroxyl's": {"mean_change_from_the_perfect_film_of_the_12_within_4_Å_eV": 0.11, "greatest_eV": {"here": 0.71, "at_the_same_sites_in_the_perfect_film": 0.77}, "number_over_+0.8_eV": {"here": 0, "at_the_same_sites_in_the_perfect_film": 0}}, "rough_addition_to_the_shifts_beside_the_defect_if_it_were_alone,_with_no_background_or_free_carriers,_as_a_point_charge_in_the_film's_calculated_static_permittivity_eV": 0.16, "mean_seconds_for_one_hole_on_16_vCPUs,_with_the_last_two_starting_from_r²SCAN's_orbitals": {"the start in PBEsol": 268, "r²SCAN": 405, "LAK": 580, "HSE06": 2280}, "run_times": ["r²SCAN ground state, with core levels and field gradients, in VASP, 2 runs (180 to 181 atoms): 461 to 858 s each on 16 vCPUs (AMD EPYC, Intel Xeon).", "single points with a core hole in r²SCAN, then LAK, then HSE06, in VASP, 2 runs (181 atoms): 3,179 to 3,892 s each on 16 vCPUs (AMD EPYC, Intel Xeon).", "LAK ground state, with core levels and field gradients, in VASP (181 atoms): 1,221 s on 16 vCPUs (AMD EPYC).", "HSE06 ground state, with core levels and field gradients, in VASP (181 atoms): 2,496 s on 16 vCPUs (AMD EPYC)."]}